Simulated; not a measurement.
{"formula": "PuP2IO8", "space_group": "C2/m", "property": "magnetic ground state among collinear orders", "method": {"name": "r²SCAN", "program": "dft", "known_error": "On compounds of Ce, Yb and the actinides in our tests, it told rightly whether a magnet has a net moment or is an antiferromagnet in 29 of 41, and gave moments to 30 of 43 that have no magnetic order."}, "notes": ["The moments are spins alone, and a site's is that within a sphere whose radius is about 0.4 of its atom's shortest bond.", "A label such as O2 counts that element's sites, in the structure's order.", "The values with spin–orbit coupling rest on a further run, with no atom moved and the spins started along c. All the others leave it out. A small change in an actinide's spin doesn't show that the coupling matters little.", "A partly filled 5f shell has several states in r²SCAN, and a calculation can end in one that is up to 0.1 eV per atom above the lowest, with another gap and another ranking of the magnetic orders.", "The moments on plutonium are the spins alone, without the orbital moment, which opposes the spin and is usually as large or larger. The real moments on plutonium, and their order, may be quite different, or they may vanish.", "r²SCAN puts the filled 5f levels of plutonium too high and the empty ones too low, so the real gap may be much wider than r²SCAN's, as it was by 1.5 to 2 eV in our tests of three dioxides.", "The ground state's two gaps alone don't show whether spin–orbit coupling has inverted the bands.", "With spin–orbit coupling a gap in r²SCAN is usually too narrow, unless the bands are inverted, so it needn't be nearer the real one than the gap without."], "caution": "Some of these results are doubtful; see the notes after them.", "structure": {"cell": {"a": 9.515, "b": 5.787, "c": 8.702, "beta": 106.28}, "sites": [["Pu", "2a", 0, 0, 0], ["P", "4i", 0.3003, 0, 0.8004], ["I", "2c", 0, 0, 0.5], ["O", "4i", 0.1855, 0, 0.8926], ["O", "4i", 0.2236, 0, 0.6143], ["O", "8j", 0.1064, 0.2818, 0.166]], "relaxed_in": "r²SCAN", "starting_structure": "a calculated one from the Alexandria database"}, "values": {"magnetic_order": "antiferromagnetic", "kind_of_order_is_decided_in_this_method": true, "net_moment_μB_per_formula_unit": 0.0, "site_moments_μB": {"Pu": [3.54, -3.54], "I": [0.16, -0.16], "O2": [0.13, -0.13]}, "with_spin_orbit": {"sizes_of_spin_moments_μB": {"Pu": 3.37, "I": 0.13}, "net_spin_moment_μB_per_formula_unit": 0.84}, "without_it_on_the_same_k_points": {"sizes_of_spin_moments_μB": {"Pu": 3.54, "I": 0.16}, "net_spin_moment_μB_per_formula_unit": 0.0}, "list_of_orders": [{"order": "the ground state's order (spins opposed in half of the Pu–Pu pairs at 5.56 Å, all at 5.79 Å and none at 8.70 Å)", "energy_meV_per_magnetic_atom": -1.5}, {"order": "parallel spins", "energy_meV_per_magnetic_atom": 0}, {"order": "spins opposed in half of the Pu–Pu pairs at 5.56 Å, none at 5.79 Å and none at 8.70 Å", "energy_meV_per_magnetic_atom": 3.7}, {"order": "spins opposed in all of the Pu–Pu pairs at 5.56 Å, none at 5.79 Å and none at 8.70 Å", "energy_meV_per_magnetic_atom": 4.6}]}, "ground_state": {"method": "r²SCAN", "program": "dft", "energy_above_hull_meV_per_atom": 65}, "notes_on_the_results": {"notes": ["By their coarse meshes of k-points, the list's energies can be several meV off.", "Spins are opposed in half of the Pu–Pu pairs at 5.57 Å and in all at 5.79 Å. The spins form alternating (110) layers, 4.9 Å apart.", "This is the lowest state found from seven collinear starts. The list's distances and energies, per Pu, are from rougher runs with fewer k-points, on the structure relaxed from parallel spins. With the two compared states relaxed and with the full k-points, this state lies 1.4 meV per Pu below parallel spins. The list leaves out further states, from +181 up. In the list, the states at 0, +3.7 and +4.6 are metals."]}}